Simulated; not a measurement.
{"formula": "Zr", "space_group": "P6_3/mmc", "property": "optical response and colour of a metal", "method": {"name": "r²SCAN", "program": "dft", "known_error": "In our tests on 21 metals, its reflectance near 633 nm missed the measured one by 4 percentage points in the median, but by 19 to 28 in copper, TiN and AuAl₂, and in an earlier test by 38 in VN."}, "notes": ["The spectrum is that of independent particles, without local fields or spin–orbit coupling. The free electrons' damping isn't calculated, but taken as 0.1 eV. The transitions between bands are smeared by 0.1 eV, and their lifetimes, which would smooth peaks and dips, are left out.", "A reflectance is a flat surface's at normal incidence, and the colour is that of its mirror reflection in daylight. They and ε are means over polarisations. The film is free-standing and has that mean ε, and the sunlight is AM1.5G. The sphere is far smaller than the wavelength, and a value for a range is a mean over photon energy.", "The lowest plasmon is taken as the first energy at which ε₁ rises through zero with an ε₂ under 2, or under 5 if that zero is sharp. The strongest peak of energy loss can lie far higher. Over 8 eV ε₁ often grazes zero, so the plasmon can be many eV wide, and another zero could have counted. Its energy hasn't been tested against measurement."], "structure": {"cell": {"a": 3.246, "c": 5.153}, "sites": [["Zr", "2c", "1/3", "2/3", 0.25]], "relaxed_in": "r²SCAN", "starting_structure": "a measured one from the Crystallography Open Database"}, "values": {"unscreened_plasma_energy_of_free_electrons_eV": 4.08, "least_unscreened_plasma_energy_over_polarisations_eV": 3.96, "polarisation_of_plasmon_and_onset": "none, as they are those of the mean ε", "lowest_plasmon_eV": 9.57, "interband_onset_eV": null, "reflectance_percent": {"450 nm": 62, "550 nm": 65, "633 nm": 63, "650 nm": 63}, "permittivity_at_633_nm": {"ε1": -4.5, "ε2": 30}, "interband_ε2": {"0.5 eV": 35, "0.75 eV": 62, "1 eV": 40, "1.25 eV": 41, "1.5 eV": 39, "2 eV": 29, "3 eV": 16, "5 eV": 8.2}, "plasmonic_quality_−ε1/ε2_at_633_nm": 0.15, "colour_CIELAB": {"L*": 84, "a*": -2, "b*": 2, "C*": 3}, "sunlight_absorbed_by_an_opaque_piece_percent": 37, "daylight_through_a_10_nm_film_percent": 15, "width_of_hyperbolic_range_eV": 0.0, "absorption_of_a_small_sphere_in_water_um2_per_um3": {"400 to 700 nm": 11, "700 to 1350 nm": 3.6}, "mean_interband_ε2_from_800_to_2500_nm": 45}, "ground_state": {"method": "r²SCAN", "program": "dft", "energy_above_hull_meV_per_atom": 12, "magnetic_order": "none"}, "notes_on_the_results": {"notes": ["The free electrons' plasma energy is 4.08 eV (4.0 across c and 4.3 along c). The mean ε₁ first rises through zero at 0.50 eV, but with an ε₂ of 48 that is too damped to count as a plasmon. The lowest zero that is sharp, or has little loss, is the plasmon at 9.57 eV. By axis, the lowest plasmons are: 7.83 eV (a zero at 0.55 eV is too damped) across c and none under 8 eV (a zero at 0.39 eV is too damped) along c.", "Up to 8 eV, the mean ε₂ of the transitions between bands has a local peak of 63 at 0.8 eV. It is already over 1 at 0.3 eV, the lowest energy that is looked at, so no onset is given. A clear window, in which it stays under 1 just above the plasmon, is looked for only where the plasmon lies under 5 eV.", "At 633 nm, by axis, ε is 5.3 + 28i across c and −24 + 33i along c. Depending on the polarisation, it reflects 57% across c and 76% along c, a contrast of 19 points.", "The absorption of a small sphere of it in water has no strong, clear peak between 0.5 and 5 eV, but rises to 63 μm² per μm³ by 5 eV. The sphere's plasmon needs ε₁ near −3.5 and a small ε₂.", "From 1.54 eV to 2.20 eV, ε₁ is negative for one polarisation and positive for another, and that is the widest of several such stretches. But to count as hyperbolic it has to be larger in size than ε₂ in both, and no such range is 0.05 eV wide. Within that stretch it comes nearest at 1.76 eV, where ε is 5.8 + 28i across c and −19 + 49i along c.", "The remaining notes are on the crystal's structure and ground state.", "r²SCAN puts another form of this element lower, and its energy above the hull is measured from that."]}, "run_times": {"this_property": ["r²SCAN single point with independent-particle optics (2 atoms, 1,521 k-points, 24 empty bands): 99 s on 4 vCPUs (AMD EPYC)."]}}